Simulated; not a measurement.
{"formula": "Na3BiPu2Te6", "space_group": "C2/m", "property": "relaxed structure and formation energy", "method": {"name": "r²SCAN+rVV10", "program": "dft", "known_error": "On compounds of Pa to Cm in our tests, with or without rVV10, it missed over 50 measured formation enthalpies by 0.07 to 0.08 eV per atom and 147 volumes by 2.2% on average."}, "notes": ["A learned potential took the relaxation's first steps, and DFT finished it. No distortion of lower symmetry was looked for, except any that an order of spins or orbitals brings, so the crystal may be unstable against one.", "The values with spin–orbit coupling rest on a further run, with no atom moved and the spins started along c. All the others leave it out. With Pa to Cm we haven't tested the coupling's effect on the formation energy against measurement, and it can differ much between functionals and between programs.", "The hull is built from a list of measured and predicted phases of these elements, in the same method. Most of those were relaxed by a learned potential and then loosely by DFT, which in a few left the potential's cell as it was.", "In our tests the cohesive energies of Th to Cm missed by up to 1 eV per atom.", "Without spin–orbit coupling, which lowers free atoms of Tl, Pb, Bi and Po, the cohesive energy is too high.", "The density takes Pu's mass number as 244.", "A label such as Na1 counts that element's sites, in the structure's order.", "The formation energy is relative to bcc Na, rhombohedral Bi, distorted δ-Pu (not its usual form, antiferromagnetic in r²SCAN+rVV10, unlike the real metal) and trigonal Te.", "Our list of phases has no other structure of this formula, so none was compared.", "A partly filled 5f shell has several states in r²SCAN, and a calculation can end in one that is up to 0.1 eV per atom above the lowest, with another gap and another ranking of the magnetic orders.", "The moments on plutonium are the spins alone, without the orbital moment, which opposes the spin and is usually as large or larger. The real moments on plutonium, and their order, may be quite different, or they may vanish. With five 5f electrons plutonium's real moment is about 1 μB at most, and with six it is zero, so a larger spin here doesn't mean a larger real moment.", "Plutonium has no stable isotope, so this crystal is radioactive.", "Its gap is called direct or indirect in the zone of the magnetic cell, which is twice as large as the crystal's primitive cell and folds its bands.", "With moments on an open 5f shell, the gap in r²SCAN+rVV10 was typically one to two thirds of HSE06's in our tests, both without spin–orbit coupling, which may narrow them.", "r²SCAN+rVV10 can choose the wrong magnetic order, or give one to a crystal that really has none."], "caution": "Some of these results are doubtful; see the notes after them.", "values": {"formation_energy_eV_per_atom": -1.12, "energy_above_hull_meV_per_atom": 4, "cohesive_energy_eV_per_atom": 3.48, "band_gap_eV": 0.71, "gap_is_direct": false, "least_direct_gap_eV": 0.73, "density_g_per_cm3": 6.53, "volume_Å3_per_atom": 32.48, "magnetic_order": "antiferromagnetic", "kind_of_order_is_decided_in_this_method": true, "net_moment_μB_per_formula_unit": 0.0, "formation_energy_with_spin_orbit_eV_per_atom": -1.078, "band_gap_with_spin_orbit_eV": 0.62, "dimensions_of_bonding": 3, "is_polar": false, "nearest_neighbours_Å": {"Bi–Te": 3.14, "Pu–Te": 3.15, "Na–Te": 3.21}, "neighbours": {"Na1": "6 Te (4 at 3.23 and 2 at 3.24 Å) [NaTe₆ octahedron]", "Na2": "6 Te (2 at 3.21, 2 at 3.23 and 2 at 3.27 Å) [NaTe₆ octahedron]", "Bi": "6 Te at 3.14 Å [BiTe₆ octahedron]", "Pu": "6 Te (4 at 3.15 and 2 at 3.16 Å) [PuTe₆ octahedron]", "Te1": "1 Bi at 3.14 Å, 2 Pu at 3.15 Å and 3 Na (2 at 3.21 and 1 at 3.24 Å)", "Te2": "1 Bi at 3.14 Å, 2 Pu at 3.15 and 3.16 Å and 3 Na (2 at 3.23 and 1 at 3.27 Å)"}, "lowest_mixture_of_other_formulas": [{"formula": "NaPuTe2", "space_group": "R-3m", "share_of_atoms": 0.667, "formation_energy_eV_per_atom": -1.364, "structure_is_from": "Alexandria"}, {"formula": "NaBiTe2", "space_group": "R-3m", "share_of_atoms": 0.333, "formation_energy_eV_per_atom": -0.643, "structure_is_from": "the Materials Project"}], "energy_above_that_mixture_meV_per_atom": 4}, "structure": {"cell": {"a": 7.786, "b": 13.54, "c": 7.839, "beta": 109.41}, "sites": [["Na", "2a", 0, 0, 0], ["Na", "4g", 0, 0.3361, 0], ["Bi", "2d", 0, 0.5, 0.5], ["Pu", "4h", 0, 0.1669, 0.5], ["Te", "4i", 0.2473, 0, 0.7397], ["Te", "8j", 0.2467, 0.3342, 0.7403]], "relaxed_in": "r²SCAN+rVV10", "before_relaxation": {"source": "a calculated one from the Alexandria database", "space_group": "C2/m", "cell": {"a": 7.808, "b": 13.52, "c": 7.965, "beta": 109.02}, "sites": [["Na", "2a", 0, 0, 0], ["Na", "4g", 0, 0.3378, 0], ["Bi", "2d", 0, 0.5, 0.5], ["Pu", "4h", 0, 0.1673, 0.5], ["Te", "4i", 0.2407, 0, 0.7343], ["Te", "8j", 0.2471, 0.3316, 0.7359]]}}, "notes_on_the_results": {"notes": ["Through its 6 Te, each Na shares edges with 6 Na, 2 Bi and 4 Pu, and corners with 2 Bi and 4 Pu. Through its 6 Te, Bi shares edges with 6 Na and 6 Pu, and corners with 6 Na. Through its 6 Te, Pu shares edges with 6 Na, 3 Bi and 3 Pu, and corners with 6 Na.", "In its magnetic order, a distortion strains the crystal by up to 0.3% and shifts atoms by up to 0.01 Å, which is averaged out in the structure that is given.", "Spin–orbit coupling changes the gap by at most a third, and on average narrows the direct gaps by under a third of the least one, so the bands are taken not to be inverted by it. Its band edges weren't searched for again with spin–orbit coupling, so its gap with that may be too wide."]}, "run_times": {"relaxation_and_ground_state": ["The learned potential PET-OMat, first guess at the structure, which DFT may not use (12 atoms): 11 s on 4 vCPUs (AMD EPYC).", "r²SCAN+rVV10 single point, 4 runs (12 atoms, spin-polarised): from 1.7 min (3×3×3 k-mesh) to 3.7 min (32 k-points, light settings) on 4 vCPUs, summing to 12 min.", "r²SCAN+rVV10 single point, 16 runs (spin-polarised): from 20 s (12 atoms, 48 k-points, light settings) to 6.0 min (24 atoms, 64 k-points) on 16 vCPUs, summing to 22 min.", "r²SCAN+rVV10 relaxation, 3 runs (spin-polarised): from 3.3 min (24 atoms, 30 k-points, 2 steps) to 18 min (24 atoms, 32 k-points, 5 steps) on 16 vCPUs (Intel Xeon), summing to 27 min.", "r²SCAN+rVV10 relaxation (24 atoms, 64 k-points, spin-polarised, 4 steps): 28 min on 32 vCPUs (Intel Xeon).", "r²SCAN+rVV10 relaxation, with its SCF unconverged (24 atoms, 64 k-points, spin-polarised): 9.4 min on 16 vCPUs (Intel Xeon).", "r²SCAN+rVV10 single point with band energies, with its SCF unconverged, 2 runs (24 atoms, 64 k-points, spin-polarised): 7.5 min (bands at 115 k-points) and 11 min (bands at 46 k-points) on 16 vCPUs (Intel Xeon).", "r²SCAN+rVV10 single point with band energies, 3 runs (24 atoms, spin-polarised): from 7.9 min (64 k-points, bands at 46 k-points) to 14 min (24 k-points, bands at 15 k-points) on 16 vCPUs (Intel Xeon), summing to 34 min.", "r²SCAN+rVV10+SOC single point with band energies, with its SCF unconverged (24 atoms, 24 k-points, bands at 15 k-points): 69 min on 16 vCPUs (Intel Xeon).", "r²SCAN+rVV10+SOC single point with band energies (24 atoms, 24 k-points, bands at 15 k-points): 40 min on 32 vCPUs (Intel Xeon).", "Together these used 85 vCPU-hours."]}}